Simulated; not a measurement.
{"formula": "Sc2CoRh", "space_group": "P4/mmm", "property": "plasma frequency and Fermi velocity", "method": {"name": "r²SCAN", "program": "The DFT code and BoltzTraP2 26.3.1", "known_error": "In our tests on 28 metals, its plasma frequencies missed the measured ones by 13% in the median and were mostly too high, most of all in the magnets Fe and FeSn, at 1.7 and 2.6 times the measured."}, "notes": ["BoltzTraP2 interpolated the bands from 720 irreducible k-points. The sums over the Fermi surface are at 300 K, without spin–orbit coupling. The plasma frequency is Drude's, unscreened. All electrons are taken to have one mean free path λ, which isn't calculated. Correlations that make electrons heavier are left out.", "These are the figures of the magnetic order that is given, and can change much with that order.", "The remaining notes are on the crystal's structure and ground state.", "r²SCAN can give a metal moments that are too large, or that the real one lacks, and can choose the wrong order."], "caution": "The crystal's structure or ground state is in some doubt; see the notes after the results.", "values": {"plasma_frequency_eV": 4.17, "rms_fermi_velocity_1e5_m_per_s": 5.86, "resistivity_times_mean_free_path_1e-16_ohm_m2": 17.7, "lowest_plasma_frequency_eV": 3.9, "highest_plasma_frequency_eV": 4.66, "resistivity_times_mean_free_path_along_best_axis_1e-16_ohm_m2": 14.9, "resistivity_times_mean_free_path_along_worst_axis_1e-16_ohm_m2": 19.4, "spin_polarisation_of_current_percent": 12}, "structure": {"cell": {"a": 3.168, "c": 6.388}, "sites": [["Sc", "2g", 0, 0, 0.2435], ["Co", "1c", 0.5, 0.5, 0], ["Rh", "1d", 0.5, 0.5, 0.5]], "relaxed_in": "r²SCAN", "starting_structure": "a calculated one from the Alexandria database"}, "ground_state": {"method": "r²SCAN", "program": "dft", "energy_above_hull_meV_per_atom": 0, "magnetic_order": "ferromagnetic"}, "notes_on_the_results": {"notes": ["The plasma frequency is 3.90 eV in the ab plane and 4.66 along c, with a root mean square of 4.17.", "The resistivity times λ is 19.4 × 10⁻¹⁶ Ω m² in the ab plane and 14.9 along c, with a harmonic mean of 17.7.", "The mean plasma frequency is 3.12 eV for the majority spin and 2.77 eV for the minority spin, which add in squares. In these sums the two spins have 0.19 and 0.12 states per eV and atom, with root-mean-square velocities of 5.58 and 6.28 × 10⁵ m/s. With one relaxation time, the current's spin polarisation is 12%, in favour of the majority spin.", "The remaining notes are on the crystal's structure and ground state.", "Learned potentials relaxed some other structures of this formula and put them higher, and DFT didn't calculate them, so one may still be lower."]}, "run_times": {"this_property": ["r²SCAN single point with band energies, 5 runs (4 atoms, 3,600 k-points, spin-polarised): from 12 s (bands at 126 k-points) to 16 s (bands at 720 k-points) on 16 vCPUs (AMD EPYC), summing to 70 s.", "BoltzTraP2, band interpolation and Boltzmann transport, 3 runs (4 atoms, 8 bands): from 16 s (126 irreducible k-points) to 20 s (720 irreducible k-points) on 4 vCPUs (Intel Xeon), summing to 54 s.", "Together these used 22 vCPU-minutes."]}}